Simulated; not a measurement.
{"formula": "La2PtO4", "space_group": "Cmce", "property": "effective masses", "method": {"name": "r²SCAN without spin–orbit coupling or phonons, as the bare bands' conductivity masses, averaged over each edge's carriers at 300 K", "program": "The DFT code and BoltzTraP2 26.3.1"}, "notes": ["A carrier's mass is the harmonic mean over directions.", "The distance to the next band is the least at one k-point, among the states within 0.1 eV of the edge.", "Spin–orbit coupling on its heavy atoms can change the masses markedly.", "Values are capped at 50 mₑ. A heavier mass is only rough, and the interpolation's noise can make it far too light.", "Coordinates of k are in the reciprocal axes of the conventional cell.", "The remaining notes are on the crystal's structure and ground state.", "With spin–orbit coupling a gap in r²SCAN is usually too narrow, so it needn't be nearer the real one than the gap without."], "caution": "Some of these results are doubtful; see the notes after them.", "structure": {"cell": {"a": 13.118, "b": 5.709, "c": 5.706}, "sites": [["La", "8d", 0.3454, 0, 0], ["Pt", "4a", 0, 0, 0], ["O", "8e", 0.25, 0.2427, 0.25], ["O", "8f", 0, 0.1941, 0.6941]], "relaxed_in": "r²SCAN", "starting_structure": "a calculated one from the Alexandria database"}, "values": {"electron_mass_mₑ": 2.1, "electron_masses_by_direction_mₑ": {"along b": 1.4, "along c": 1.4, "along a": "over 50"}, "electron_density_of_states_mass_mₑ": 4.7, "effective_density_of_conduction_states_at_300_K_per_cm3": 2.5e+20, "conduction_bottom_at": "zone-boundary point k = (1, 0, 0)", "distance_to_the_next_conduction_band_eV": 1.83, "hole_mass_mₑ": 1.7, "hole_masses_by_direction_mₑ": {"along c": 1.1, "along b": 1.1, "along a": 48}, "hole_density_of_states_mass_mₑ": 12, "effective_density_of_valence_states_at_300_K_per_cm3": 9.9e+20, "valence_top_at": "Γ", "distance_to_the_next_valence_band_eV": 0.0}, "ground_state": {"method": "r²SCAN", "program": "dft", "energy_above_hull_meV_per_atom": 36, "magnetic_order": "none"}, "notes_on_the_results": {"notes": ["The conduction band comes within 0.02 eV of its bottom at Γ too.", "Electrons, whose edge lies at the zone-boundary point k = (1, 0, 0): 1.37 mₑ along b, 1.37 along c and 590 along a, with a harmonic mean of 2.05. Their band comes within 0.02 eV of that edge at Γ, where the gap counts as direct. Their density-of-states mass, with all bands and valleys, is 4.69 mₑ. At the edge's own wavevector, the next band lies 1.83 eV higher. Among the states within 0.1 eV of the edge, that vertical distance is no smaller.", "The gap of these bands, 0.86 eV, is well under HSE06's with spin–orbit coupling, 1.77, so their edges may be other states than the real ones, or have other shapes.", "The remaining notes are on the crystal's structure and ground state.", "Learned potentials relaxed some other structures of this formula and put them higher, and DFT didn't calculate them, so one may still be lower.", "In our tests on compounds of Rh, Ir, Pd, Pt or Au with oxygen or a halogen, so narrow a gap in r²SCAN was typically 45 to 65% narrower than HSE06's, which may itself be too wide."], "on_the_method": {"known_error": "These bands' gap is far from HSE06's, which our tests don't cover, and a light band's mass can then be off by a factor of two or more."}}, "run_times": {"this_property": ["r²SCAN single point with band energies, 6 runs (14 atoms, 120 k-points): from 9 s (bands at 58 k-points) to 24 s (bands at 320 k-points) on 16 vCPUs (AMD EPYC), summing to 93 s.", "r²SCAN single point with band energies (14 atoms, 120 k-points, bands at 1 k-point): 13 s on 4 vCPUs (AMD EPYC).", "BoltzTraP2, band interpolation and Boltzmann transport (14 atoms, 4 bands, 778 irreducible k-points): 30 s on 4 vCPUs (Intel Xeon).", "Together these used 28 vCPU-minutes."]}}